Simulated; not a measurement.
{"formula": "Ca5Al2Sb6", "space_group": "Pbam", "property": "point defect", "of": {"defect": "Sb vacancy", "site": ["Sb", "4h", 0.0241, 0.4002, 0.5]}, "method": {"name": "r²SCAN+rVV10 supercell at one k-point, searched from several starting structures in PBEsol, corrected for its size, and set against HSE06's band edges", "program": "VASP 6.6.1, with our DFT code for the band edges and the permittivity, and pydefect 0.10.1 for the correction"}, "caution": "Some of these results are doubtful; see the notes after them.", "values": {"host_band_gap_eV": 0.63, "stable_charges": [1, 0, -1], "transition_levels": [{"charges": "+1/0", "above_valence_band_eV": 0.29, "below_conduction_band_eV": 0.34}, {"charges": "0/-1", "above_valence_band_eV": 0.49, "below_conduction_band_eV": 0.14}], "formation_energy_with_fermi_level_at_valence_band_top_eV": {"+1": 0.79, "0": 1.08, "-1": 1.56}, "formation_energy_with_fermi_level_in_mid_gap_eV": 1.08, "growth_for_these_energies": {"favours_the_defect": "most", "chemical_potentials_from_elements_at_0_K_eV": {"Sb": -0.38}, "in_equilibrium_with": ["solid AlSb from the Materials Project", "solid Ca₃AlSb₃ from the Materials Project"]}, "opposite_growth": {"chemical_potentials_from_elements_at_0_K_eV": {"Sb": 0.0}, "in_equilibrium_with": ["elemental Sb"], "adds_to_formation_energy_eV": 0.38}, "unpaired_electrons": {"+1": 0, "0": 1, "-1": 0}, "capture_of_a_carrier": {"charge_before": 1, "captures": "electron", "zero_phonon_line_eV": 0.34, "relaxation_energy_eV": 0.35, "mean_phonon_energy_meV": 12, "huang_rhys_factor": 29.3, "classical_barrier_to_nonradiative_capture_eV": 0.0, "emission_peak_if_radiative_eV": null, "emission_width_at_300_K_eV": null}}, "structure": {"cell": {"a": 12.033, "b": 14.018, "c": 4.456}, "sites": [["Ca", "2a", 0, 0, 0], ["Ca", "4g", 0.0922, 0.2477, 0], ["Ca", "4g", 0.1742, 0.513, 0], ["Al", "4h", 0.169, 0.7117, 0.5], ["Sb", "4g", 0.1612, 0.8212, 0], ["Sb", "4h", 0.0241, 0.4002, 0.5], ["Sb", "4h", 0.1562, 0.0939, 0.5]], "relaxed_in": "r²SCAN+rVV10", "starting_structure": "a calculated one from the Materials Project"}, "ground_state": {"method": "r²SCAN+rVV10", "program": "our DFT code", "energy_above_hull_meV_per_atom": 0, "magnetic_order": "none"}, "notes_on_the_results": {"notes": ["Charges from +3 to −1 were calculated, in a supercell of 78 atoms whose images lie 12.0 Å apart. There, at one mean-value k-point, away from Γ, VASP relaxed 13 defect structures with PBEsol, and then, with r²SCAN+rVV10, the best at each charge that the defect held. A relaxation stops, often at its first step in the second functional, once it is predicted to gain under 4 meV more in the first or 8 meV in the second, and that gain is counted. One that runs out of steps may have up to 50 meV left. The size correction (after Kumagai and Oba) uses a static permittivity of 15.3 to 18.9 by axis, from our DFT code's perturbation theory with r²SCAN. That functional gives this crystal a direct gap of only 0.39 eV, so the permittivity is a rough one, from a coarse k-mesh that avoids the points of high symmetry. Of three sites it is on the one that is lowest at a charge of +1, by 1.01 and 1.13 eV in PBEsol. Its other charges were started only there, and on another site its levels may differ.", "Aligned by the mean electrostatic potential, HSE06's valence-band top lies 0.15 eV below r²SCAN+rVV10's, and its conduction-band bottom 0.12 eV above r²SCAN+rVV10's, whose gap is 0.36 eV with the supercell's settings. These values leave out spin–orbit coupling, which narrows the ground state's gap by 0.06 eV. Unless it is said below, a deep level stays put while those edges move, so its depth changes by that edge's shift.", "At a charge of +1, its nearest Al (at first 2.80 Å away) moves about 0.55 Å outwards, its nearest Sb (at first 2.86 Å away) moves about 0.4 Å inwards, and its 4 nearest Ca (at first 3.20 to 3.28 Å away) move about 0.05 Å outwards. At a charge of 0, with one unpaired electron, its nearest Al (at first 2.80 Å away) moves by under 0.05 Å on average, its nearest Sb (at first 2.86 Å away) moves about 0.35 Å inwards, and its 4 nearest Ca (at first 3.20 to 3.28 Å away) move about 0.05 Å outwards. At a charge of −1, its nearest Al (at first 2.80 Å away) moves about 0.35 Å inwards, its nearest Sb (at first 2.86 Å away) moves about 0.3 Å inwards, and its 4 nearest Ca (at first 3.20 to 3.28 Å away) move about 0.05 Å inwards.", "At a charge of +1 the defect can capture an electron from the conduction-band bottom, which frees 0.34 eV. The atoms then move, by 3.5 amu^½ Å in mass-weighted distance, and give 0.35 eV to phonons, which is more than that, so it gives off no light. Of that relaxation, 0.05 eV is the correction for the cell's size, mostly for the ions' polarisation beyond it. The motion and its forces are only those within the cell. By the forces that set off that motion, the phonons' mean energy is 12 meV, and so the Huang–Rhys factor is 29. The two states' parabolas cross 0.00 eV up, which is the classical barrier to capture without light. Any error in HSE06's gap passes into these energies. Stiff modes rule the phonons' mean energy, so the Huang–Rhys factor is a lower bound. In our tests in GaN, this method's emission peaks were 0.15 to 0.9 eV too low.", "Not every starting structure settled in the search for a distortion that traps an electron at a charge of +1, so a lower state at a charge of 0 may have been missed.", "The charge 0 is stable by only 0.10 eV, which is within this method's error, so it may not be stable at all.", "The remaining notes are on the crystal's structure and ground state.", "The ground state's band edges weren't searched for again with spin–orbit coupling, so its gap with that may be too wide.", "In r²SCAN+rVV10, a gap as narrow as this crystal's is often half the real one, or less."], "on_the_method": {"known_error": "This sort of defect wasn't checked systematically, but donors' levels deeper than 0.1 eV were 0.4 eV from measured ones on average, and anion vacancies' 0.6 eV; formation energies were 0.5 eV off for Schottky and Frenkel pairs, nearly all in halides, and a like calculation of neutral oxygen vacancies was 0.8 eV off."}}, "run_times": {"this_property": ["Our DFT code, r²SCAN single point, 2 runs (26 atoms): 22 s (12 k-points) and 56 s (81 k-points) on 4 vCPUs (Intel Xeon).", "Our DFT code, r²SCAN single point with band energies (26 atoms, 40 k-points, bands at 71 k-points): 4 s on one H100 GPU.", "Our DFT code, r²SCAN single point with band energies, 2 runs (26 atoms, 40 k-points): 28 s (bands at 12 k-points) and 73 s (bands at 7 k-points) on 4 vCPUs.", "Our DFT code, HSE06 single point with band energies (26 atoms, 12 k-points, bands at 2 k-points): 4.8 min on 32 vCPUs (Intel Xeon).", "Our DFT code, r²SCAN single point with band energies (26 atoms, 32 k-points, bands at 4 k-points): 11 s on 16 vCPUs (Intel Xeon).", "Our DFT code, r²SCAN DFPT permittivity and Born charges with their ground state (26 atoms, 12 k-points): 5.2 min on 16 vCPUs (AMD EPYC).", "Our DFT code, r²SCAN DFPT Γ-point phonons with their ground state (26 atoms, 12 k-points): 36 min on 16 vCPUs (Intel Xeon).", "pydefect, finite-size charge corrections, 18 runs: 2 to 5 s each on 4 vCPUs, summing to 46 s.", "Its runs, timed or not, include those on the perfect crystal, and any on an element, but not those behind its hull of competing phases."]}}